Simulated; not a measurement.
{"formula": "Nd2H2I3Br", "space_group": "P3m1", "property": "band gap", "method": {"name": "HSE06, without phonons or spin–orbit coupling, but for the values that name the coupling", "program": "our DFT code", "known_error": "In our tests on six semiconductors with 4f electrons in the core, HSE06's gap was narrower than the measured one, mostly an edge of absorption, by 0.35 eV on average and by up to 0.6."}, "notes": ["HSE06's band edges were sought on its k-mesh, at points where the ground state's bands lie at or near their edges, and where its own levels pointed to a narrower gap. So a place that symmetry doesn't fix is usually taken from those bands, and is only rough.", "Real 4f levels can lie within the gap, and absorb light below it.", "Coordinates of k are in the reciprocal axes of the conventional cell.", "The remaining notes are on the crystal's structure and ground state.", "Nd is calculated as trivalent, with its 4f electrons held in the core, so their moment and levels are left out. Its PAW file is pslibrary's, regenerated with an added f projector that was set by agreement with VASP.", "The ground state's values with spin–orbit coupling are our DFT code's without it, plus the changes that VASP finds in r²SCAN, since our DFT code can't add it with our PAW files that hold 4f electrons in the core."], "caution": "The crystal's structure or ground state is in some doubt; see the notes after the results.", "values": {"band_gap_eV": 3.83, "gap_type": "indirect", "valence_top_at": "near k = (0.03, 0.01, 0)", "conduction_bottom_at": "near k = (0.05, 0.16, 0.01)", "least_direct_gap_eV": 4.03, "least_direct_gap_at": "near k = (0.1, 0, 0)", "band_gap_with_spin_orbit_eV": 3.66, "least_direct_gap_with_spin_orbit_eV": 3.87}, "structure": {"cell": {"a": 4.081, "c": 15.154}, "sites": [["Nd", "1a", 0, 0, 0], ["Nd", "1a", 0, 0, 0.4843], ["H", "1b", "1/3", "2/3", 0.4864], ["H", "1c", "2/3", "1/3", 0.9999], ["I", "1b", "1/3", "2/3", 0.1432], ["I", "1b", "1/3", "2/3", 0.8565], ["I", "1c", "2/3", "1/3", 0.6282], ["Br", "1c", "2/3", "1/3", 0.359]], "relaxed_in": "r²SCAN+rVV10", "starting_structure": "a calculated one from the Open Quantum Materials Database"}, "ground_state": {"method": "r²SCAN+rVV10", "program": "our DFT code", "energy_above_hull_meV_per_atom": 3, "band_gap_eV": 3.37, "band_gap_with_spin_orbit_eV": 3.19, "magnetic_order_without_4f_moments": "none"}, "notes_on_the_results": {"notes": ["At their nearest, the two edges' k-points lie 0.26 Å⁻¹ apart.", "The gap with spin–orbit coupling is HSE06's, less the 0.17 eV that the coupling takes from the gap in VASP's r²SCAN on this structure. That is only an estimate, and may be too wide, since VASP's band edges weren't searched for. The least direct gap with it is estimated in the same way. The coupling can't be added in our DFT code, since our PAW files with 4f electrons in the core are only scalar-relativistic.", "The remaining notes are on the crystal's structure and ground state.", "The ground state's band edges weren't searched for again with spin–orbit coupling, so its gap with that may be too wide."]}, "run_times": {"this_property": ["Our DFT code, HSE06 single point with band energies (8 atoms, 36 k-points, bands at 4 k-points): 66 s on 16 vCPUs (Intel Xeon)."]}}